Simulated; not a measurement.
{"material": "amorphous Ti₀.₇Nd₀.₃O₁.₈₅ on GaN", "family": "amorphous insulators on GaN and silicon carbide", "design": {"channel": "GaN", "host": "Ti", "guest": "Nd", "share": 0.3, "nitrogen": 0}, "what": "band alignment of amorphous Ti₀.₇Nd₀.₃O₁.₈₅ on GaN(0001)", "method": "The line-up is the mean of 10 stacks in r²SCAN, and the insulator's edges are the median of 6 vibrating cells in dielectric-dependent PBE0. All were quenched with the learned potential PET-MAD. The channel's edges are HSE06's, with spin–orbit coupling. The code is our DFT code, but for the channel's lattice and spin–orbit shift and the permittivity, which are VASP's. The interfaces are abrupt, with no interlayer. A stack has a gap if r²SCAN gives it over 0.3 eV at its one k-point. The others are averaged in, and the barriers are unsound if they are the majority. VASP is version 6.6.1, in our patched build r9 for the channel, and our patched build r10 for the permittivity. Stacks and cells of the glass are tested by their structures, with limits of our own, and those that fail are left out of the means. A stack fails if no chain of bonds leads through its insulator, if it holds a molecule of N₂, or if it partly crystallised. A cell of the glass fails for either of the last two reasons, and also counts as partly crystallised if neighbouring cations' bond-order vectors q₆ overlap by over 0.5 on average. One with a bond between two anions is also run in r²SCAN on 2×2×2 k-points, and fails unless it has a gap of at least 0.5 eV there. Any that fail several tests are counted under only one. The method's own check against measurements was made without these tests. In 1 of the 6 cells of the glass that count, the conduction edge passes over a different number of empty levels in the snapshot than at rest, so its shift with the vibrations is partly a change of level. PET-MAD gives forces in two ways, as the gradient of its energy and by a quicker direct prediction, which needn't agree with it. The glass alone was quenched with the gradient. The stacks, and the glasses in the method's own check against measurements, were quenched with the direct forces. On average, the middles of the stacks' films are 89% as dense as the glass. The optical permittivity is from r²SCAN in VASP.", "check_against_measurements": {"summary": "Barriers for holes were compared with 18 photoemission values from three groups, mostly of simple oxides on GaN. A change of insulator within one group's values was 0.63 eV off, against 1.03 eV for predicting no change, but among the metal oxides alone it was hardly better than predicting no change. Barriers for electrons failed the same check (1.6 eV off, no better than no change), and oxynitrides, the interface's own dipole and the other properties are unchecked.", "properties": {"barrier for holes": {"bar": "missed, with an error in a change of 0.63 eV, where 0.5 was allowed and predicting no change gives 1.03", "least_change_taken_as_resolved": "0.65 eV"}}, "failed": {"barrier for electrons": "an error in a change of 1.63 eV, against a bar of 0.50 and 1.60 for predicting no change"}}, "known_limit": "Against 12 measured cases on GaN and SiC, ten of this method's conduction edges were within about 0.8 eV, as often high as low. MgO's was about 3 eV too low, and that of an oxide of Al and Ti 1.5 eV too high. So a change in the barrier for electrons between insulators was no better than predicting none. Where our DFT code holds a lanthanide's 4f shell in the core, it uses pslibrary's PAW files with an added f projector. That projector was set by agreement with VASP, so a repeat in VASP isn't wholly independent.", "caveats": ["The learned potential treated Nd as La. DFT has Nd with its 4f shell in the core, so the edges leave out any 4f levels.", "By our own rule, a cell is partly crystallised if its cations' strongest Bragg peak is over half a perfect crystal's. Glassy ones have 0.15 to 0.4 of it, and some lie between.", "The hybrid's gaps of these glasses can miss those of real films by about 2 eV either way. Silica's is 9.9 eV against a measured 8.9 (Afanas'ev and Stesmans, 2000), and MgO's barriers on GaN are 2.3 eV for holes and 0.1 for electrons, against a measured 1.2 and 2.8 (Supardan and colleagues, 2019)."], "against_photoemission": "This very pair wasn't compared. In the check's TiO₂ on GaN, the insulator's conduction edge over the channel's valence edge is 0.53 eV above one group's measured value, and the barrier for holes is 0.34 eV above one group's measured value. This design may miss by another amount.", "percent_of_stacks_with_a_gap": 100.0, "channel_gap_ev": 3.154, "values": {"electron_barrier_ev": 0.871, "hole_barrier_ev": 1.034, "insulator_gap_ev": 5.059, "density_g_cm3": 4.556, "optical_permittivity": 4.416}, "standard_errors_of_sampling": {"electron_barrier_ev": 0.112, "hole_barrier_ev": 0.097, "insulator_gap_ev": 0.092, "density_g_cm3": 0.048, "optical_permittivity": 0.045}, "tests_of_the_structures": {"stacks": {"calculated": 10, "passed": 10}, "cells_of_the_glass": {"calculated": 6, "passed": 6}}, "definitions": "The barrier for holes is the channel's valence edge less the insulator's, and that for electrons is the insulator's conduction edge less the channel's. By our own rule, the glass's valence edge passes over one filled level for every 20 anions, which in oxides usually puts it 0.2 to 0.7 eV under the highest, and with nitrogen can put it further. Its conduction edge passes over up to as many empty levels that are spread over fewer than ten atoms.", "run_times": ["r²SCAN and HSE06 on the channel's crystal in our DFT code (4 atoms): 11 s on 16 vCPUs (Intel Xeon).", "melt and quench of the insulator on the channel with PET-MAD, 10 runs (291 atoms): 588 to 1,974 s each on 16 vCPUs (AMD EPYC, Intel Xeon).", "r²SCAN relaxation of the stack in our DFT code, 10 runs (381 atoms): 608 to 1,703 s each on 16 vCPUs (Intel Xeon).", "melt, quench and vibrations of the glass with PET-MAD, on its energy's gradient, 6 runs (97 atoms): 2,768 to 2,967 s each on 4 vCPUs (AMD EPYC).", "r²SCAN relaxation of the glass in our DFT code, 6 runs (97 atoms): 159 to 588 s each on 16 vCPUs (AMD EPYC).", "levels of the glass in our DFT code, once with HSE06 and twice with dielectric-dependent PBE0, 6 runs (97 atoms): 223 to 446 s each on 16 vCPUs (AMD EPYC)."]}